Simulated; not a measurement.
{"formula": "Mg2InNbO6", "space_group": "R3", "property": "electric field gradients and quadrupole couplings", "method": {"name": "r²SCAN", "program": "dft", "known_error": "In our tests on 74 crystals, 83 quadrupole couplings of various elements lay typically 10% from the measured ones, and within 25% four times in five, though small ones can be far off."}, "notes": ["The gradients are for atoms at rest. Vzz is the tensor's principal value of largest size. A coupling is the size of eQVzz/h, for the isotope's tabulated quadrupole moment Q (Stone, IAEA, INDC(NDS)-0833, 2021). A site's number counts its element's sites in the structure's order.", "Spin–orbit coupling is left out, which can move the gradients at and beside In. In our tests it moved some heavy elements' by next to nothing, and Bi's in Bi₂Se₃ by over half.", "The remaining notes are on the crystal's structure and ground state.", "In a wide-gap oxide of Ti, V, Nb, Ta, Mo or W, the gap in r²SCAN is typically 0 to 15% below the measured edge of absorption, by our tests."], "caution": "Some of these results are doubtful; see the notes after them.", "values": {"sites": {"Mg1": {"Vzz_1e21_V_per_m2": 0.156, "asymmetry": 0.0, "isotope": "25Mg", "quadrupole_coupling_size_MHz": 0.753, "highest_NQR_line_MHz": 0.226}, "Mg2": {"Vzz_1e21_V_per_m2": 1.04, "asymmetry": 0.0, "isotope": "25Mg", "quadrupole_coupling_size_MHz": 5.0, "highest_NQR_line_MHz": 1.5}, "In": {"Vzz_1e21_V_per_m2": 7.03, "asymmetry": 0.0, "Vzz_axis": "along c", "isotope": "115In", "quadrupole_coupling_size_MHz": 131, "highest_NQR_line_MHz": 21.9}, "Nb": {"Vzz_1e21_V_per_m2": 4.24, "asymmetry": 0.0, "isotope": "93Nb", "quadrupole_coupling_size_MHz": 32.8, "highest_NQR_line_MHz": 5.47}, "O1": {"Vzz_1e21_V_per_m2": 5.49, "asymmetry": 0.23, "isotope": "17O", "quadrupole_coupling_size_MHz": 3.4, "highest_NQR_line_MHz": 1.01}, "O2": {"Vzz_1e21_V_per_m2": -2.83, "asymmetry": 0.93, "isotope": "17O", "quadrupole_coupling_size_MHz": 1.75, "highest_NQR_line_MHz": 0.468}}}, "structure": {"cell": {"a": 5.243, "c": 14.12}, "sites": [["Mg", "3a", 0, 0, 0], ["Mg", "3a", 0, 0, 0.4976], ["In", "3a", 0, 0, 0.7128], ["Nb", "3a", 0, 0, 0.207], ["O", "9b", 0.01, 0.7148, 0.1064], ["O", "9b", 0.0275, 0.3426, 0.2678]], "relaxed_in": "r²SCAN", "starting_structure": "a calculated one from the Alexandria database"}, "ground_state": {"method": "r²SCAN", "program": "dft", "energy_above_hull_meV_per_atom": 26, "magnetic_order": "none"}, "notes_on_the_results": {"notes": ["By Löwdin's projections, In's p orbital along the axis of Vzz holds 0.42 electrons, and the two across it 0.43 each on average. These counts move charge from anions to cations, so they compare only between sites with like neighbours, and to about 0.03 electron. In our tests an imbalance of under 0.2 electron followed the gradient poorly.", "Where the asymmetry is near 1, Vzz's sign and axis say little."]}, "run_times": {"this_property": ["r²SCAN single point with electric field gradients (10 atoms, 7×7×7 k-mesh): 12 s on 4 vCPUs (AMD EPYC).", "r²SCAN single point (10 atoms, 7×7×7 k-mesh): 15 s on 4 vCPUs (AMD EPYC).", "Together these used 1.8 vCPU-minutes."]}}